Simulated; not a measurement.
{"formula": "Ba2Pd4SnSb3", "space_group": "P-4m2", "property": "relaxed structure and formation energy", "method": {"name": "r²SCAN", "program": "dft", "known_error": "On compounds other than oxides and halides in our tests, it missed measured formation enthalpies by 0.06 eV per atom and volumes by 1.6% on average. Its competing phases and elements may have used any of our builds. Put on one zero, their energies agreed within 0.13 meV per atom in nine of ten, but about one magnetic run in fifty ended in another state."}, "notes": ["A learned potential took the relaxation's first steps, and DFT finished it. No distortion of lower symmetry was looked for, except any that an order of spins or orbitals brings, so the crystal may be unstable against one.", "The values with spin–orbit coupling rest on a further run, with no atom moved. All the others leave it out.", "The hull is built from a list of measured and predicted phases of these elements, in the same method. Most of those were relaxed by a learned potential and then loosely by DFT, which in a few left the potential's cell as it was.", "In our tests the cohesive energies of 22 transition metals missed by 0.4 eV per atom on average, and a compound carries its elements' errors in proportion.", "The states at the Fermi level are averaged over about 0.1 eV.", "A label such as Pd1 counts that element's sites, in the structure's order.", "Our list of phases has no other structure of this formula, so none was compared.", "r²SCAN puts grey tin, the reference for Sn, about 0.1 eV per atom too far below white tin, the metal (against the real difference in Mehl et al., arXiv:2010.07168). So a metal's formation energy can be about 0.1 eV too high for each Sn atom, as our fit to measured intermetallics also finds, with a wide scatter. That changes its energy above the hull only where elemental Sn is a competing phase."], "values": {"formation_energy_eV_per_atom": -0.849, "energy_above_hull_meV_per_atom": 0, "cohesive_energy_eV_per_atom": 3.99, "band_gap_eV": 0.0, "states_at_fermi_level_per_eV_per_atom": 0.5, "unenhanced_sommerfeld_coefficient_mJ_per_K2_per_mol_of_atoms": 1.17, "density_g_per_cm3": 8.04, "volume_Å3_per_atom": 24.45, "magnetic_order": "none", "formation_energy_with_spin_orbit_eV_per_atom": -0.845, "band_gap_with_spin_orbit_eV": 0.0, "states_at_fermi_level_with_spin_orbit_per_eV_per_atom": 0.5, "dimensions_of_bonding": 3, "is_polar": false, "nearest_neighbours_Å": {"Pd–Sb": 2.72, "Pd–Sn": 2.74, "Ba–Pd": 3.56}, "neighbours": {"Ba": "8 Pd (4 at 3.56 and 4 at 3.64 Å), 6 Sb (4 at 3.60 and 2 at 3.66 Å) and 2 Sn at 3.66 Å [1 more Sb at 3.99 Å]", "Pd1 and Pd2": "4 Sb at 2.72 Å, 4 Pd at 3.35 Å and 4 Ba at 3.56 Å", "Pd3": "3 Sb (1 at 2.73 and 2 at 2.74 Å), 2 Sn at 2.74 Å and 4 Ba at 3.64 Å", "Sn": "4 Pd at 2.74 Å, 4 Sb at 3.35 Å and 4 Ba at 3.66 Å", "Sb1": "4 Pd at 2.74 Å, 4 Sn at 3.35 Å and 4 Ba at 3.66 Å", "Sb2": "5 Pd (4 at 2.72 and 1 at 2.73 Å) and 4 Ba at 3.60 Å [1 more Ba at 3.99 Å]"}, "lowest_mixture_of_other_formulas": [{"formula": "BaPd2Sb2", "space_group": "P4/nmm", "share_of_atoms": 0.5, "formation_energy_eV_per_atom": -0.866, "structure_is_from": "the Materials Project"}, {"formula": "BaPd2SnSb", "space_group": "P2_1/m", "share_of_atoms": 0.5, "formation_energy_eV_per_atom": -0.831, "structure_is_from": "OQMD"}], "energy_above_that_mixture_meV_per_atom": -1}, "structure": {"cell": {"a": 4.74, "c": 10.882}, "sites": [["Ba", "2g", 0, 0.5, 0.2438], ["Pd", "1a", 0, 0, 0], ["Pd", "1b", 0.5, 0.5, 0], ["Pd", "2g", 0, 0.5, 0.6259], ["Sn", "1c", 0.5, 0.5, 0.5], ["Sb", "1d", 0, 0, 0.5], ["Sb", "2g", 0, 0.5, 0.8769]], "relaxed_in": "r²SCAN", "before_relaxation": {"source": "a calculated one from the Alexandria database", "space_group": "P-4m2", "cell": {"a": 4.767, "c": 10.974}, "sites": [["Ba", "2g", 0, 0.5, 0.2434], ["Pd", "1a", 0, 0, 0], ["Pd", "1b", 0.5, 0.5, 0], ["Pd", "2g", 0, 0.5, 0.6274], ["Sn", "1c", 0.5, 0.5, 0.5], ["Sb", "1d", 0, 0, 0.5], ["Sb", "2g", 0, 0.5, 0.8772]]}}, "notes_on_the_results": {"notes": ["The formation energy is relative to bcc Ba, fcc Pd (ferromagnetic in r²SCAN, unlike the real metal; the moments lower that metal by about 10 meV per Pd atom), grey Sn and rhombohedral Sb.", "The relaxed crystal is itself among the listed phases, one from Alexandria.", "No lower state came from starting with parallel or opposed spins."]}, "run_times": {"relaxation_and_ground_state": ["The learned potential PET-MAD, first guess at the structure, which DFT may not use (10 atoms): 8 s on 4 vCPUs (AMD EPYC).", "r²SCAN single point, 11 runs: from 10 s (10 atoms, 128 k-points, light settings) to 52 s (20 atoms, 64 k-points, spin-polarised, light settings) on 4 vCPUs (AMD EPYC), summing to 4.6 min.", "r²SCAN single point (20 atoms, 64 k-points, spin-polarised, light settings): 25 s on 16 vCPUs (AMD EPYC).", "r²SCAN relaxation (10 atoms, 192 k-points, 4 steps): 10 s on 16 vCPUs (AMD EPYC).", "r²SCAN single point with band energies (10 atoms, 196 k-points, bands at 101 k-points): 16 s on 16 vCPUs (AMD EPYC).", "r²SCAN single point with density of states (10 atoms, 72 k-points, 576-point k-mesh for the density of states): 34 s on 4 vCPUs (AMD EPYC).", "r²SCAN+SOC single point with density of states (10 atoms, 72 k-points, 576-point k-mesh for the density of states): 36 s on 16 vCPUs (AMD EPYC).", "Together these used 44 vCPU-minutes."]}}